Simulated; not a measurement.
{"material": "Hf0.5Zr0.5O2 with Sc on 12.5% of the cation sites and compensating vacancies on 3.12% of the O sites, as a (001) film at +2% biaxial strain", "series": ["Hf0.5Zr0.5O2 with 2n Sc on cation sites and n anion vacancies, in a cell of 32 formula units, as a (001) film at +2% strain: the number n changes", "Hf0.5Zr0.5O2 with 4 X on cation sites and 2 anion vacancies, in a cell of 32 formula units, as a (001) film at +2% strain: the element X changes", "Hf0.5Zr0.5O2 with 4 Sc on cation sites and 2 anion vacancies, in a cell of 32 formula units, as a (001) film: the strain changes", "Fluorite oxides with 4 Sc on cation sites and 2 anion vacancies, in a cell of 32 formula units, as a (001) film at +2% strain: the host changes"], "method": "Plane-wave PAW DFT in our DFT code, with static nuclei, in a neutral periodic cell of 32 formula units, Hf14Zr14Sc4O62. Structures were searched with the learned potential PET-MAD, which also proposed the steps, and relaxed on r²SCAN+rVV10's forces at the k-point (¼, ¼, ¼). Values in r²SCAN, PBEsol and LDA are each relaxed again in that functional, on its own lattice, and HSE06's are single points on the r²SCAN+rVV10 structures. Energies, gaps and charges are taken on four k-points that include Γ, after a search for lower electronic states, which also tries spin in the main method, and in the others if the gap is narrow. A gap is between the last filled and the first empty level there, a defect's included. The smooth cutoff is centred at 570 eV, or 510 eV in HSE06. The film is a bulk cell with no surfaces, whose plane is held at this strain from the same composition's stress-free polar phase (positive is tensile). It can stretch and shear out of that plane. The polar phase's long axis is a, its polar and spacer layers alternate along b, and its polar axis is c. Space groups are those of the pure oxides. Each phase was tested for a plateau by relaxing its atoms further, towards 0.001 eV/Å, and then its cell if they moved, and any fall of over 0.5 meV per formula unit was kept. The cations are in one fixed quasi-random arrangement. Coordinations are Hoppe's effective ones, with their weighted bond lengths. PET-MAD tried each compensating vacancy or guest anion on each site in turn, separately in each stress-free phase. With several such vacancies that reaches only a few of their arrangements, so a phase's lowest one may lie several to tens of meV per formula unit under the one that is given. The search for the tetragonal phase leans against forms in which Hf and Zr lose their eighth bond, and of two searches for a sevenfold phase, one that keeps it whole is preferred to one that half collapses. Each rival phase is clamped to the same plane, in the lowest of the orientations that fit it best. The polar phase has the film's named orientation, and is listed again in its own lowest one, which is the fair match for its rivals. Lattices are in the first one's axes. The orientations that are tried follow the pure phase's shape and symmetry, so with dopants or vacancies an untried one can lie lower. The other methods keep the main one's orientations, which needn't be their lowest, as the functionals differ in how far they favour a denser one. A phase that wasn't found may last in an orientation that fits less well. Two cells' levels are lined up by the mean electrostatic potential at their O atoms. There is no vibrational, surface or interface energy.", "known_errors": ["The checks against measurements give mean differences, for r²SCAN+rVV10 unless another method is named. Our marks were set beforehand. A value's is in brackets, and changes between compositions or stresses have to be within 50% of their size, with 80% going the right way.", "The polar phase's lattice constants, against measured ones of HfO2 with Ce, Y or Zr and of ZrO2: 0.6% off on 16 values (mark 1%). This met our marks.", "The HSE06 gap, against a film of Hf0.5Zr0.5O2: 6% too high on 1 value (mark 10%). This met our marks.", "The tetragonal phase's energy over the monoclinic's at 0 K, against the heats of that change in hot HfO2 and ZrO2: 28% too high on 2 values (mark 30%); the change is 98% off. This missed our marks.", "Whether the dopants with which one lab found a high remanent polarisation (Y, La, Sr, Ba, Nd, Sm and Er) favour polar over monoclinic HfO2, at 6.25%, more than those with a low one (Al, Ga, In, Mg, Co and Ni): 42 of 42 pairs go the right way. This met our marks. The order within either group wasn't tested.", "Which way HfO2's phases move with more Y, Sr, Ba, Mg or Ce, against experiment: 5 of 6 go the right way. This met our marks. The wrong one is Mg's.", "Other dopants weren't checked, nor the effects of vacancies or strain.", "VASP's r²SCAN+rVV10 differs by 6% on 23 energies (of 36 meV per formula unit on average).", "In undoped crystals, on 33 energies (of 47 meV per formula unit on average), the differences from the RPA are 6% for r²SCAN+rVV10, 33% for r²SCAN, 13% for PBEsol, 35% for LDA and 50% for HSE06.", "A doped cell's stress-free phases are searched twice, the second time harder. So a lower form may remain.", "Another quasi-random arrangement of the dopants changed 84 energies between phases by 24% on average, and 28 meV per formula unit at most."], "energy_over_the_polar_phase_meV_per_formula_unit": {"monoclinic (P2₁/c)": {"r²SCAN+rVV10": -65.6, "r²SCAN": -81.1, "PBEsol": -79.9, "LDA": -66.3, "HSE06": -89.4, "methods_agree_on_the_sign": "yes"}, "antipolar orthorhombic (Pbca)": {"r²SCAN+rVV10": -18.1, "r²SCAN": -13.3, "PBEsol": -14.7, "LDA": -17.4, "HSE06": -9.1, "methods_agree_on_the_sign": "yes"}, "best-oriented polar": {"r²SCAN+rVV10": -14.7, "r²SCAN": -14.1, "PBEsol": -13.4, "LDA": -13.5, "HSE06": -12.9, "methods_agree_on_the_sign": "yes"}}, "lowest_of_these": {"r²SCAN+rVV10": "monoclinic", "r²SCAN": "monoclinic", "PBEsol": "monoclinic", "LDA": "monoclinic", "HSE06": "monoclinic"}, "changes": {"from": "Hf0.5Zr0.5O2 with Sc on 12.5% of the cation sites and compensating vacancies on 3.12% of the O sites, as a (001) film at 0% biaxial strain", "the monoclinic (P2₁/c) phase's energy over that of the polar phase in the film's named orientation, in meV per formula unit": {"r²SCAN+rVV10": -40.0, "r²SCAN": -41.3, "PBEsol": -39.1, "LDA": -39.4, "HSE06": -41.6, "methods_agree_on_the_sign": "yes"}, "the antipolar orthorhombic (Pbca) phase's energy over that of the polar phase in the film's named orientation, in meV per formula unit": {"r²SCAN+rVV10": -11.1, "r²SCAN": -9.8, "PBEsol": -10.8, "LDA": -12.9, "HSE06": -7.9, "methods_agree_on_the_sign": "yes"}, "the best-oriented polar phase's energy over that of the polar phase in the film's named orientation, in meV per formula unit": {"r²SCAN+rVV10": -14.7, "r²SCAN": -14.1, "PBEsol": -13.4, "LDA": -13.5, "HSE06": -12.9, "methods_agree_on_the_sign": "yes"}, "the polar phase's gap, in eV": {"r²SCAN+rVV10": -0.07, "r²SCAN": -0.02, "PBEsol": -0.03, "LDA": -0.1, "HSE06": -0.06, "methods_agree_on_the_sign": "too close to tell"}, "the polar phase's last filled and first empty levels, in eV": {"HSE06": [-0.06, -0.13]}}, "phases": {"polar orthorhombic (Pca2₁)": {"search": "PET-MAD relaxed 17 starts, of which 17 kept this phase, and r²SCAN+rVV10 refined 1.", "r²SCAN+rVV10": {"a_b_c_A": [5.32, 5.145, 5.028], "angles_deg": [89.5, 90.2, 90.0], "volume_per_cation_site_A3": 34.4, "by_element": {"Sc": {"coordination": 6.0, "bond_A": 2.145, "bader_charge_e": 2.12}, "Hf": {"coordination": 6.5, "bond_A": 2.138, "bader_charge_e": 2.73}, "Zr": {"coordination": 6.3, "bond_A": 2.145, "bader_charge_e": 2.68}, "O": {"coordination": 3.3, "bond_A": 2.143, "bader_charge_e": -1.36}}, "mean_anion_shifts_from_fluorite_A": {"tetragonal_along_a": 0.34, "polar_along_c": 0.211, "antipolar_along_c": 0.221}, "mean_stress_in_the_plane_GPa": 7.7, "rms_shift_from_the_pure_phase_A": 0.18}, "r²SCAN": {"a_b_c_A": [5.339, 5.155, 5.044], "angles_deg": [89.5, 90.5, 90.0]}, "PBEsol": {"a_b_c_A": [5.313, 5.138, 5.019], "angles_deg": [89.5, 90.3, 90.0]}, "LDA": {"a_b_c_A": [5.245, 5.106, 4.976], "angles_deg": [89.4, 90.1, 90.0]}, "gap_eV": {"r²SCAN+rVV10": 4.02, "r²SCAN": 4.09, "PBEsol": 3.61, "LDA": 3.58, "HSE06": 5.17}, "lowest_sites_found": [{"what": "anion vacancy", "bonded_sites": ["Hf", "Sc", "Zr"], "nearest_dopant_A": 2.1, "nearest_vacancy_A": 5.8}, {"what": "anion vacancy", "bonded_sites": ["Sc", "Zr", "Zr"], "nearest_dopant_A": 2.2, "nearest_vacancy_A": 5.8}]}, "monoclinic (P2₁/c)": {"search": "PET-MAD relaxed 20 starts, of which 20 kept this phase, and r²SCAN+rVV10 refined 2.", "r²SCAN+rVV10": {"a_b_c_A": [5.32, 5.145, 5.144], "angles_deg": [89.4, 99.6, 90.0], "volume_per_cation_site_A3": 34.71, "by_element": {"Sc": {"coordination": 6.1, "bond_A": 2.12, "bader_charge_e": 2.11}, "Hf": {"coordination": 6.5, "bond_A": 2.118, "bader_charge_e": 2.71}, "Zr": {"coordination": 6.5, "bond_A": 2.134, "bader_charge_e": 2.68}, "O": {"coordination": 3.4, "bond_A": 2.127, "bader_charge_e": -1.35}}, "mean_stress_in_the_plane_GPa": -0.1}, "r²SCAN": {"a_b_c_A": [5.339, 5.155, 5.157], "angles_deg": [89.4, 99.6, 90.0]}, "PBEsol": {"a_b_c_A": [5.313, 5.138, 5.14], "angles_deg": [89.4, 99.9, 90.0]}, "LDA": {"a_b_c_A": [5.245, 5.106, 5.099], "angles_deg": [89.5, 99.8, 90.0]}, "gap_eV": {"r²SCAN+rVV10": 3.85, "r²SCAN": 3.92, "PBEsol": 3.46, "LDA": 3.41, "HSE06": 4.97}, "last_filled_and_first_empty_levels'_shifts_from_the_polar_phase_eV": {"HSE06": [0.14, -0.06]}, "lowest_sites_found": [{"what": "anion vacancy", "bonded_sites": ["Hf", "Sc", "Zr"], "nearest_dopant_A": 2.0, "nearest_vacancy_A": 3.9}, {"what": "anion vacancy", "bonded_sites": ["Hf", "Hf", "Sc"], "nearest_dopant_A": 2.1, "nearest_vacancy_A": 3.9}]}, "antipolar orthorhombic (Pbca)": {"search": "PET-MAD relaxed 18 starts, of which 18 kept this phase, and r²SCAN+rVV10 refined 1.", "r²SCAN+rVV10": {"a_b_c_A": [5.32, 5.145, 4.957], "angles_deg": [90.0, 90.7, 90.0], "volume_per_cation_site_A3": 33.91, "by_element": {"Sc": {"coordination": 6.3, "bond_A": 2.153, "bader_charge_e": 2.13}, "Hf": {"coordination": 6.7, "bond_A": 2.138, "bader_charge_e": 2.72}, "Zr": {"coordination": 6.5, "bond_A": 2.145, "bader_charge_e": 2.68}, "O": {"coordination": 3.4, "bond_A": 2.142, "bader_charge_e": -1.36}}, "mean_stress_in_the_plane_GPa": 5.9}, "r²SCAN": {"a_b_c_A": [5.339, 5.155, 4.975], "angles_deg": [89.8, 90.8, 90.0]}, "PBEsol": {"a_b_c_A": [5.313, 5.138, 4.95], "angles_deg": [89.8, 90.7, 90.0]}, "LDA": {"a_b_c_A": [5.245, 5.106, 4.913], "angles_deg": [90.1, 90.6, 90.0]}, "gap_eV": {"r²SCAN+rVV10": 4.1, "r²SCAN": 4.33, "PBEsol": 3.64, "LDA": 3.61, "HSE06": 5.23}, "last_filled_and_first_empty_levels'_shifts_from_the_polar_phase_eV": {"HSE06": [-0.08, -0.02]}, "lowest_sites_found": [{"what": "anion vacancy", "bonded_sites": ["Sc", "Zr", "Zr"], "nearest_dopant_A": 2.2, "nearest_vacancy_A": 4.6}, {"what": "anion vacancy", "bonded_sites": ["Hf", "Sc", "Zr"], "nearest_dopant_A": 2.0, "nearest_vacancy_A": 4.6}]}, "tetragonal (P4₂/nmc)": {"search": "PET-MAD relaxed 1 start, of which 0 kept this phase, and r²SCAN+rVV10 refined 1.", "not_found": "In r²SCAN+rVV10 it distorted past our own limits for counting it as that phase. It ended 0.54 Å rms from the pure tetragonal phase, with 4 atoms over 0.7 Å from its sites, and 20% of the way to the antipolar phase. That end lies at -44.8 meV per formula unit from the polar phase."}, "best-oriented polar": {"search": "PET-MAD relaxed 18 starts, of which 18 kept this phase, and r²SCAN+rVV10 refined 2.", "r²SCAN+rVV10": {"a_b_c_A": [5.32, 5.145, 4.989], "angles_deg": [89.5, 90.1, 90.0], "volume_per_cation_site_A3": 34.14, "by_element": {"Sc": {"coordination": 6.0, "bond_A": 2.139, "bader_charge_e": 2.12}, "Hf": {"coordination": 6.6, "bond_A": 2.134, "bader_charge_e": 2.73}, "Zr": {"coordination": 6.4, "bond_A": 2.143, "bader_charge_e": 2.68}, "O": {"coordination": 3.4, "bond_A": 2.139, "bader_charge_e": -1.36}}, "mean_stress_in_the_plane_GPa": 5.5}, "r²SCAN": {"a_b_c_A": [5.339, 5.155, 5.003], "angles_deg": [89.5, 90.1, 90.0]}, "PBEsol": {"a_b_c_A": [5.313, 5.138, 4.981], "angles_deg": [89.4, 90.1, 90.0]}, "LDA": {"a_b_c_A": [5.245, 5.106, 4.943], "angles_deg": [89.4, 90.1, 90.0]}, "gap_eV": {"r²SCAN+rVV10": 4.03, "r²SCAN": 4.07, "PBEsol": 3.6, "LDA": 3.59, "HSE06": 5.18}, "last_filled_and_first_empty_levels'_shifts_from_the_polar_phase_eV": {"HSE06": [-0.01, 0.0]}}, "non-polar orthorhombic (Pbcn)": {"not_found": "It wasn't found without stress, so it wasn't tried as a film."}}, "r²SCAN+rVV10_structure_of_the_polar_phase": {"cell_A": [[10.64, 0.0, 0.0], [0.0, 10.29, 0.0], [-0.043, 0.085, 10.055]], "fractional_positions": {"Sc": "0.0197 0.0049 0.0018; 0.2223 0.5214 0.2718; 0.5124 0.5086 0.4955; 0.4901 0.7287 0.7273", "Hf": "0.0142 0.0094 0.4957; 0.9837 0.2377 0.7465; 0.0114 0.5042 0.5056; 0.9815 0.7427 0.2481; 0.2644 0.2437 0.4970; 0.2635 0.7421 0.5028; 0.5103 0.2542 0.2733; 0.4880 0.2462 0.7476; 0.5129 0.5154 0.9914; 0.4837 0.7407 0.2468; 0.7305 0.0041 0.7541; 0.7711 0.2446 0.9962; 0.7655 0.2402 0.5009; 0.7644 0.7436 0.9926", "Zr": "0.9867 0.2444 0.2475; 0.0133 0.5018 0.0031; 0.9835 0.7454 0.7523; 0.2390 0.0048 0.2520; 0.2346 0.0030 0.7420; 0.2608 0.2339 0.9816; 0.2382 0.5080 0.7484; 0.2473 0.7345 0.0056; 0.5218 0.0328 0.0227; 0.5129 0.0007 0.5048; 0.7445 0.0008 0.2548; 0.7305 0.5105 0.2441; 0.7337 0.5071 0.7472; 0.7635 0.7398 0.4991", "O": "0.1527 0.1366 0.1219; 0.1148 0.1414 0.3709; 0.1347 0.1418 0.6189; 0.1179 0.1420 0.8689; 0.0871 0.3969 0.1715; 0.1715 0.4066 0.4333; 0.0679 0.4071 0.6809; 0.1870 0.4090 0.9294; 0.1286 0.6431 0.1321; 0.1048 0.6426 0.3813; 0.1376 0.6428 0.6289; 0.1067 0.6347 0.8789; 0.0794 0.8982 0.1729; 0.1804 0.9073 0.4225; 0.0686 0.9060 0.6671; 0.1856 0.8960 0.9097; 0.4014 0.1689 0.1248; 0.3669 0.1140 0.3718; 0.3885 0.1147 0.6238; 0.3692 0.0934 0.8803; 0.4085 0.3596 0.4003; 0.3168 0.3397 0.6735; 0.4250 0.3545 0.9141; 0.3840 0.6110 0.1202; 0.3549 0.6283 0.3669; 0.3816 0.6017 0.6171; 0.3621 0.6360 0.8712; 0.3416 0.8701 0.1333; 0.4258 0.8510 0.4117; 0.3269 0.8479 0.6667; 0.6504 0.1442 0.1328; 0.6183 0.1345 0.3850; 0.6397 0.1412 0.6329; 0.6134 0.1523 0.8841; 0.5600 0.4114 0.1632; 0.6646 0.3852 0.4010; 0.5705 0.4009 0.6665; 0.6808 0.4096 0.9241; 0.6334 0.6472 0.1180; 0.6103 0.6409 0.3673; 0.6373 0.6352 0.6167; 0.6115 0.6449 0.8679; 0.5719 0.9151 0.1835; 0.6815 0.9041 0.4282; 0.5690 0.9048 0.6760; 0.6613 0.9079 0.9297; 0.8960 0.1119 0.1230; 0.8651 0.1113 0.3755; 0.8876 0.1065 0.6220; 0.8587 0.1124 0.8697; 0.8246 0.3509 0.1671; 0.9253 0.3453 0.4235; 0.8209 0.3447 0.6699; 0.9343 0.3409 0.9212; 0.8844 0.6097 0.1230; 0.8581 0.6062 0.3744; 0.8881 0.6115 0.6253; 0.8593 0.6086 0.8740; 0.8190 0.8412 0.1705; 0.9280 0.8484 0.4177; 0.8160 0.8434 0.6775; 0.9249 0.8457 0.9237"}}, "run_times": ["one phase's search with PET-MAD, and its r²SCAN+rVV10 relaxations in our DFT code, 5 runs (94 atoms): 1,087 to 2,029 s each on 4 vCPUs (AMD EPYC).", "one phase's search with PET-MAD, and its r²SCAN+rVV10 relaxations in our DFT code, 5 runs (94 atoms): 1,656 to 3,389 s each on 8 vCPUs (AMD EPYC).", "tighter r²SCAN+rVV10 relaxations of the phases in our DFT code, 5 runs (94 atoms): 60 to 97 s each on 8 vCPUs (AMD EPYC 9755, Intel Xeon).", "one phase's r²SCAN+rVV10 relaxations in our DFT code as a clamped film, with starts and steps from PET-MAD, 5 runs (94 atoms): 227 to 574 s each on 8 vCPUs (AMD EPYC 9755, Intel Xeon).", "r²SCAN+rVV10 single points in our DFT code, with a search for lower electronic states and Bader charges (94 atoms): 1,868 s on 8 vCPUs (AMD EPYC 9755).", "the phases, bands and saddle relaxed again in r²SCAN, in our DFT code, with steps from PET-MAD (94 atoms): 5,985 s on 8 vCPUs (AMD EPYC 9755).", "tighter r²SCAN relaxations of the phases in our DFT code (94 atoms): 342 s on 8 vCPUs (AMD EPYC 9755).", "r²SCAN single points in our DFT code, with a search for lower electronic states (94 atoms): 743 s on 8 vCPUs (AMD EPYC 9755).", "the phases, bands and saddle relaxed again in PBEsol, in our DFT code, with steps from PET-MAD (94 atoms): 3,309 s on 8 vCPUs (AMD EPYC 9755).", "tighter PBEsol relaxations of the phases in our DFT code (94 atoms): 176 s on 8 vCPUs (AMD EPYC 9755).", "PBEsol single points in our DFT code, with a search for lower electronic states (94 atoms): 178 s on 8 vCPUs (AMD EPYC 9755).", "the phases, bands and saddle relaxed again in LDA, in our DFT code, with steps from PET-MAD (94 atoms): 2,018 s on 8 vCPUs (AMD EPYC 9755).", "tighter LDA relaxations of the phases in our DFT code (94 atoms): 141 s on 8 vCPUs (AMD EPYC 9755).", "LDA single points in our DFT code, with a search for lower electronic states (94 atoms): 244 s on 8 vCPUs (AMD EPYC 9755).", "HSE06 single points in our DFT code, with a search for lower electronic states (94 atoms): 66 s on one H100.", "r²SCAN+rVV10 single points in our DFT code, with a search for lower electronic states (94 atoms): 206 s on 8 vCPUs (AMD EPYC 9755)."]}